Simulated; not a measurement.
{"molecule": "BMe2(NEtMe)", "what": "The cross section and rate for the ionisation of (ethylmethylamino)dimethylborane by electrons, with its polarisability, in the gas", "formula": "C5H14BN", "ligands": {"Me": "methyl", "NEtMe": "ethylmethylamido"}, "about": "Each species is calculated as one molecule in vacuum, in its lowest form found. Molecules are chosen to fill series, and some have never been made.", "series": ["The ions of MMe2(NEtMe), in the gas", "The ions of B(NEtMe)X2, in the gas", "The ions of BMe2X, in the gas"], "method": {"structure": "The lowest form found of the neutral, a singlet, from starts that the learned potential OrbMol-v2 proposed. It was relaxed in ωB97X-D3(BJ), in PySCF.", "cross_section": "The binary-encounter-Bethe (BEB) model of Kim and Rudd (Phys. Rev. A 50, 3954), a formula with no fitted constant, on the binding and kinetic energies of Hartree–Fock orbitals from PySCF 2.15.1. Those are in def2-TZVP. The level with the largest share (100%) of the orbital that ωB97X-D3(BJ)'s ion lacks is moved to ωB97M-V's vertical ionisation energy, as is any that lies above that, and the others keep Hartree–Fock's energies, which are often too deep. The rates depend strongly on those levels, so they're rougher than the peak. It's the total over all the ions that a collision gives, but leaves out excitation followed by autoionisation. Orbitals of like energies are listed together.", "on_G₀W₀'s_levels": "The same sum, on ωB97X-D3(BJ)'s orbitals in that basis, with their binding energies from PySCF's G₀W₀ (density-fitted, by analytic continuation), and with no level moved. Each estimates a band of the photoelectron spectrum, without spin–orbit coupling, though beyond about 20 eV a real band often breaks up into satellites. Levels that DFT puts deeper than 40 eV only keep DFT's energies, and are marked so. A level's make-up is Löwdin's, in the free atoms' orbitals.", "dipole_and_polarisability": "ωB97M-V without its VV10 term, in PySCF, with all electrons in x2c-TZVPPall and diffuse functions. The polarisability is the electronic part alone, from the dipole in small static fields."}, "checks_against_measurements": ["On 13 measured peak cross sections of main-group molecules (etchants, CO2 and halides of Si, Ga, Ge and Sn), BEB on Hartree–Fock's levels is off by a mean of 1.54 Å² (20.6%), and it misses the limits that were set beforehand (20% in values, 50% in their differences, and 85% of those with the right sign). Its mean signed error is -9.8%, and its largest is 3.71 Å². Its differences between related molecules are 38% off, and 10 of the 11 that are clearly not zero have the right sign. On those 13, BEB on G₀W₀'s levels is off by 22.7%, and misses the limits too. On 7 more (alcohols, oxides of nitrogen and C2H2), which are too few to judge, the two are off by 12.5% and 20.6%, or 16.1% and 19.5% with a rough value for SiMe4.", "The rates, and the cross sections away from the peak, aren't checked.", "On 240 measured photoelectron bands up to 20 eV, of 50 small closed-shell molecules with no metal (matched in order), G₀W₀ is off by a mean of 0.24 eV (1.6%) and at most 1.0 eV, which passes the limit of 3% that was set beforehand. On 58 measured first bands of closed shells, many with heavy atoms, G₀W₀ is off by a mean of 0.15 eV (1.3%) and at most 0.5 eV, which passes the limit of 3% that was set beforehand. Radicals' aren't checked.", "On 16 measured polarisabilities (of hydrides, halides, three metallocenes and OsO4), ωB97M-V is off by a mean of 0.31 Å³ (3.6%), which passes the limit of 6% that was set beforehand, as do its trends. It had no case like this one, so this counts as unchecked."], "vertical_ionisation_energy_eV": {"ωB97M-V": 8.83, "PBE0-D3(BJ)": 8.66, "r²SCAN-D4": 8.55, "B2GP-PLYP-D3(BJ)": 8.85, "CCSD(T)": 8.97}, "Hartree–Fock_orbitals_[binding_eV,kinetic_eV,electrons]": [[9.9, 40.7, 2, "moved to the ionisation energy"], [11.6, 34.4, 2], [12.8, 34.5, 2], [13.2, 31.5, 2], [14.0, 28.4, 6], [14.2, 30.8, 2], [14.7, 24.4, 2], [14.9, 27.9, 2], [15.3, 27.7, 2], [16.2, 29.3, 4], [17.1, 29.3, 2], [18.5, 32.0, 2], [22.4, 37.0, 2], [24.4, 36.6, 2], [24.9, 34.8, 2], [25.8, 33.0, 2], [27.4, 36.9, 2], [32.8, 47.0, 2], [206.0, 296.6, 2], [305.2, 435.9, 10], [422.9, 601.8, 2]], "BEB_cross_section_Å²": {"10 eV": 0.179, "12 eV": 0.525, "15 eV": 1.73, "20 eV": 5.67, "30 eV": 11.6, "50 eV": 16.7, "70 eV": 17.9, "100 eV": 17.4, "200 eV": 13.8, "500 eV": 8.09, "1000 eV": 4.9}, "its_peak": {"eV": 76, "Å²": 17.9}, "BEB_rate_coefficient_for_Maxwellian_electrons_m³_per_s": {"kT = 2 eV": {"value": 3.5e-16, "with_the_methods'_highest_and_lowest_ionisation_energies": [3.3e-16, 3.9e-16]}, "kT = 3 eV": {"value": 2.9e-15, "with_the_methods'_highest_and_lowest_ionisation_energies": [2.8e-15, 3.1e-15]}, "kT = 5 eV": {"value": 2e-14, "with_the_methods'_highest_and_lowest_ionisation_energies": [2e-14, 2.1e-14]}, "kT = 10 eV": {"value": 1.1e-13, "with_the_methods'_highest_and_lowest_ionisation_energies": [1.1e-13, 1.2e-13]}}, "on_G₀W₀'s_levels": {"G₀W₀_levels_[binding_eV,kinetic_eV,electrons,make-up]": [[9.2, 41.5, 2, "60% N 2p"], [10.8, 35.0, 2, "63% C 2p"], [12.0, 35.8, 2, "46% C 2p, 28% H 1s"], [12.4, 31.8, 2, "53% C 2p, 38% H 1s"], [13.3, 29.7, 8, "58% C 2p, 35% H 1s"], [13.9, 24.9, 2, "57% C 2p, 34% H 1s"], [14.1, 28.7, 2, "62% C 2p, 33% H 1s"], [14.4, 27.8, 2, "58% C 2p, 29% H 1s"], [15.1, 30.1, 4, "55% C 2p, 22% H 1s"], [15.9, 30.3, 2, "52% C 2p, 21% N 2p"], [17.0, 31.9, 2, "44% C 2p, 24% N 2p"], [20.1, 38.1, 2, "29% H 1s, 27% C 2s"], [21.6, 37.0, 2, "47% C 2s, 35% H 1s"], [22.0, 36.3, 2, "41% C 2s, 32% H 1s"], [22.6, 33.7, 2, "47% C 2s, 31% H 1s"], [24.1, 37.9, 2, "53% C 2s, 26% H 1s"], [28.0, 47.5, 2, "43% N 2s, 24% C 2s"], [185.5, 296.1, 2, "99% B 1s", "DFT's"], [279.3, 435.5, 10, "99% C 1s", "DFT's"], [391.9, 601.3, 2, "100% N 1s", "DFT's"]], "BEB_cross_section_Å²": {"10 eV": 0.112, "12 eV": 0.527, "15 eV": 2.31, "20 eV": 6.87, "30 eV": 13.5, "50 eV": 18.8, "70 eV": 19.8, "100 eV": 19.2, "200 eV": 15.1, "500 eV": 8.78, "1000 eV": 5.3}, "its_peak": {"eV": 72, "Å²": 19.8}, "BEB_rate_coefficient_for_Maxwellian_electrons_m³_per_s": {"kT = 2 eV": 3.9e-16, "kT = 3 eV": 3.4e-15, "kT = 5 eV": 2.4e-14, "kT = 10 eV": 1.3e-13}, "agreement": "Its first level, at 9.18 eV, is 4% above ωB97M-V's vertical ionisation energy. Its peak is 11% above that on Hartree–Fock's levels, and its rate at kT = 3 eV is 19% above theirs."}, "in_ωB97M-V": {"dipole_moment_D": 1.3, "mean_polarisability_Å³": 13.0}, "atoms_in_ωB97X-D3(BJ)_Å": "B 0.000 0.000 0.000; C -1.027 -0.258 -1.191; H -2.058 -0.370 -0.811; H -1.041 0.576 -1.909; H -0.803 -1.178 -1.758; C 0.682 1.432 0.090; H -0.097 2.211 0.020; H 1.285 1.643 0.985; H 1.327 1.585 -0.794; C 0.538 -0.344 3.321; C 1.211 -0.855 2.049; N 0.279 -1.016 0.934; C -0.373 -2.316 0.929; H 0.114 0.658 3.155; H 1.259 -0.282 4.153; H -0.282 -1.009 3.635; H 2.017 -0.171 1.752; H 1.693 -1.830 2.243; H -0.876 -2.513 1.891; H -1.132 -2.368 0.139; H 0.357 -3.128 0.761", "run_times": ["ωB97X-D3(BJ) relaxations of a neutral species, with its vibrations, and its single points in four functionals and with spin–orbit coupling, and its ions at that structure, its Hartree–Fock orbitals and its dipole in small fields, in PySCF (21 atoms): 566 s on 8 vCPUs (AMD EPYC).", "ωB97X-D3(BJ) single points of a neutral and its cation, with the neutral's Hartree–Fock orbitals and G0W0 levels, in PySCF (21 atoms): 133 s on 8 vCPUs (AMD EPYC)."]}